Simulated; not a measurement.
{"formula": "K2NiAs2", "space_group": "Cmcm", "property": "Seebeck coefficient against doping and temperature", "of": {"carriers": "holes"}, "method": {"name": "Boltzmann equation at a constant relaxation time, on HSE06's bands with spin–orbit coupling, as our own script fitted them to its levels and r²SCAN's", "program": "The DFT code and BoltzTraP2 26.3.1", "known_error": "In our tests on 16 doped crystals with gaps under 1 eV in r²SCAN, it missed 66 measured coefficients by 20 μV/K in the median, and nine in ten by under 70."}, "notes": ["BoltzTraP2 interpolated the bands from 618 k-points that symmetry leaves distinct, and misses further points near the edges by about 1 meV.", "Each mass is that of one parabolic band with as many holes and the same conductivity or Seebeck coefficient.", "While one sign of carrier conducts, the coefficient depends on how the relaxation time changes with energy, and not on its length. The second set of values has scattering in proportion to the density of states, which in doped crystals missed measurements by more, nearly always falling short, and sometimes had the wrong sign.", "The highest power factor is sought among the dopings of 10¹⁷ to 10²¹ per cm³ that give the coefficient the carriers' own sign, and leave the Fermi level within 0.5 eV of the gap.", "Doping only moves the Fermi level in the static crystal's bands, which is crude at 10²¹ per cm³. Phonon drag and polarons are left out, and whether the crystal can be so doped or so heated isn't calculated."], "caution": "Some of these results are doubtful; see the notes after them.", "structure": {"cell": {"a": 6.54, "b": 13.788, "c": 5.689}, "sites": [["K", "4c", 0, 0.2073, 0.25], ["K", "4c", 0, 0.5914, 0.25], ["Ni", "4a", 0, 0, 0], ["As", "8g", 0.185, 0.8978, 0.25]], "relaxed_in": "r²SCAN+rVV10", "starting_structure": "a measured one from the Crystallography Open Database"}, "values": {"net_doping_per_cm3": [1e+18, 1e+19, 1e+20, 1e+21], "seebeck_coefficient_microvolt_per_K": {"300 K": [704, 506, 306, 93], "600 K": [731, 532, 332, 122], "900 K": [706, 553, 354, 150]}, "seebeck_coefficient_with_scattering_by_density_of_states_microvolt_per_K": {"300 K": [736, 537, 338, 120], "600 K": [749, 550, 350, 132], "900 K": [531, 552, 355, 142]}, "seebeck_coefficient_by_axis_microvolt_per_K": {"a": {"300 K": [711, 514, 318, 148], "600 K": [909, 712, 516, 338], "900 K": [-238, 755, 583, 374]}, "b": {"300 K": [666, 468, 270, 88], "600 K": [785, 588, 393, 236], "900 K": [902, 725, 529, 348]}, "c": {"300 K": [705, 506, 306, 93], "600 K": [729, 531, 331, 119], "900 K": [740, 547, 348, 141]}}, "conductivity_over_relaxation_time_1e18_per_ohm_m_s": {"300 K": [0.013, 0.13, 1.3, 12], "600 K": [0.012, 0.12, 1.2, 11], "900 K": [0.011, 0.1, 1.0, 9.2]}, "conductivity_over_relaxation_time_by_axis_1e18_per_ohm_m_s": {"a": {"300 K": [0.00012, 0.0012, 0.012, 0.12], "600 K": [0.0002, 0.002, 0.02, 0.28], "900 K": [0.0011, 0.0049, 0.049, 0.66]}, "b": {"300 K": [0.00031, 0.0031, 0.03, 0.21], "600 K": [0.00027, 0.0027, 0.027, 0.27], "900 K": [0.00041, 0.0041, 0.041, 0.49]}, "c": {"300 K": [0.039, 0.39, 3.9, 37], "600 K": [0.035, 0.35, 3.5, 32], "900 K": [0.03, 0.3, 3.0, 26]}}, "undoped_seebeck_coefficient_microvolt_per_K": {"900 K": -652}, "undoped_seebeck_coefficient_with_scattering_by_density_of_states_microvolt_per_K": {"900 K": -784}, "undoped_seebeck_coefficient_by_axis_microvolt_per_K": {"a": {"900 K": -889}, "b": {"900 K": -446}, "c": {"900 K": 114}}, "undoped_conductivity_over_relaxation_time_1e18_per_ohm_m_s": {"900 K": 0.0048}, "undoped_conductivity_over_relaxation_time_by_axis_1e18_per_ohm_m_s": {"a": {"900 K": 0.011}, "b": {"900 K": 9.5e-05}, "c": {"900 K": 0.0034}}, "undoped_carriers_of_each_sign_per_cm3": {"900 K": 6e+16}, "fermi_level_below_the_valence_band_top_eV": {"300 K": [-0.17, -0.11, -0.04, 0.04], "600 K": [-0.36, -0.24, -0.12, 0.03], "900 K": [-0.56, -0.39, -0.2, 0.0]}, "conductivity_mass_in_electron_masses": {"300 K": [2.2, 2.2, 2.2, 2.3], "600 K": [2.4, 2.4, 2.4, 2.6], "900 K": [2.7, 2.8, 2.8, 3.1]}, "seebeck_mass_in_electron_masses": {"300 K": [5.1, 5.1, 5.0, 3.3], "600 K": [3.1, 3.1, 3.1, 2.3], "900 K": [2.5, 2.5, 2.4, 2.0]}, "highest_power_factor_over_relaxation_time_1e10_W_per_m_K2_s": {"300 K": 17, "600 K": 20, "900 K": 22}, "doping_at_that_power_factor_per_cm3": {"300 K": 4e+20, "600 K": 5e+20, "900 K": 6e+20}, "seebeck_coefficient_at_that_power_factor_microvolt_per_K": {"300 K": 186, "600 K": 192, "900 K": 195}, "gap_of_these_bands_eV": 1.41}, "ground_state": {"method": "r²SCAN+rVV10", "program": "dft", "energy_above_hull_meV_per_atom": 0, "magnetic_order": "none"}, "notes_on_the_results": {"notes": ["The bands are r²SCAN's, corrected by a fit to HSE06's own levels at 50 k-points. Near the edges the fit misses a point that is left out of it by about 11 meV, on average.", "The bands have a gap of 1.41 eV, against a gap of 0.35 eV in r²SCAN with spin–orbit coupling.", "Within 0.3 eV of their top, the valence bands have maxima at the zone-boundary point k = (0, 1, 0) (one valley), at a point near k = (0, 0.67, 0.5) (2 valleys, 0.24 eV lower) and at the zone-boundary point k = (0, 1, 0.5) (one valley, 0.26 eV lower). Here k is in the reciprocal axes of the conventional cell. Valleys with a barrier of under 15 meV between them count as one.", "The undoped crystal's own electrons and holes change the coefficient by 10 μV/K or more up to 10¹⁸ per cm³ at 900 K, and the second set's often at heavier doping and lower temperature too. Those values hang on the gap, and on giving electrons and holes the same relaxation time.", "The undoped values hang on the gap, and the coefficient above all on the assumption that electrons and holes have the same relaxation time. At 900 K they hold only for a perfect crystal, since a real one's defects can outnumber so few carriers. At 300 and 600 K the gap is too wide for the sums to give them.", "The values without an axis are for grains of all orientations side by side. It can conduct under 5% as well along a and along b as it does at best, so the coefficient there is of little use, and a few carriers of the other sign can set it.", "The remaining notes are on the crystal's structure and ground state.", "In r²SCAN+rVV10, a gap as narrow as this crystal's is often half the real one, or less."]}, "run_times": {"this_property": ["r²SCAN single point, 2 runs (10 atoms): 5 s (32 k-points) and 11 s (160 k-points) on 4 vCPUs (AMD EPYC).", "r²SCAN single point with band energies (10 atoms, 96 k-points, bands at 95 k-points): 9 s on 16 vCPUs (AMD EPYC).", "r²SCAN single point with band energies (10 atoms, 96 k-points, bands at 12 k-points): 9 s on 4 vCPUs (AMD EPYC).", "r²SCAN+SOC single point with band energies, 13 runs (10 atoms, 96 k-points): from 10 s (bands at 22 k-points) to 56 s (bands at 86 k-points) on 16 vCPUs, summing to 6.6 min.", "Gaussian-process model of a hybrid's correction to the bands, 4 runs: 3 to 4 s each on 4 vCPUs (AMD EPYC), summing to 14 s.", "HSE06+SOC single point with band energies, 4 runs (10 atoms, 3×3×3 k-mesh, light settings): from 71 s (bands at 12 k-points) to 2.7 min (bands at 9 k-points) on 16 vCPUs, summing to 6.9 min.", "BoltzTraP2, band interpolation and Boltzmann transport (10 atoms, 10 bands, 618 irreducible k-points): 19 s on 4 vCPUs (AMD EPYC).", "BoltzTraP2, band interpolation and search for valleys (10 atoms, 10 bands, 618 irreducible k-points): 16 s on 4 vCPUs (AMD EPYC).", "Together these used 3.7 vCPU-hours."]}}